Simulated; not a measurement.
{"formula": "TmFeO3", "space_group": "Pnma", "property": "orbital make-up of the electronic states", "method": {"name": "r²SCAN+U (U = 2.5 eV on Fe), with Löwdin's projections of the states", "program": "our DFT code", "known_error": "In our tests on eleven compounds of Cr to Ni, VASP's U, which acts on other orbitals than our DFT code's, gave the d states 1 to 9 points more of the valence edge, in one made the lowest empty state another band's, and moved the d states' centre up by up to 0.4 eV and the anion's p down by up to 0.6 in the five where those were compared, while another choice of orbitals often changes a share by 10 to 60% of itself."}, "notes": ["Our DFT code projects the states on free atoms' orbitals, made orthogonal by Löwdin's method, and our own script averages over energy, so counts and shares are approximate.", "A shell's centre is the mean energy of the middle 80% of its filled states, over all its element's atoms, and its marks are the means around their 10% and 90% points. Its count includes its share of the bonds, so a formally empty shell has one too.", "What a shell has below the lowest energy that is counted, as in the 2s bands of N, O and F, is left out, so its count can be short.", "Energies are from the valence-band top, and states are counted down to −12 eV. A shell may have gaps between its marks, so its centre is a mean and needn't be a level. Weight in a distant band can pull a mark far out, and the centre too.", "The U lowers the filled states of the shell that it acts on and raises the empty ones, so these figures depend on its size.", "The shares of the highest filled and the lowest empty state are means over any states that are degenerate with them. Those within 0.3 eV can differ, since a flatter band nearby can outweigh that state.", "The rest of the states lies in shells that aren't named, such as most elements' outer s, or in no orbital, as between the atoms. Most metals' empty p shells aren't projected on, so their neighbours' counts and shares take in part of that weight.", "The d shell of Tm is wide enough to take in part of the neighbours' states, so its weight in the filled states can be too high.", "The remaining notes are on the crystal's structure and ground state.", "Tm is calculated as trivalent, with its 4f electrons held in the core, so their moment and levels are left out. Its PAW file is pslibrary's, regenerated with an added f projector that was set by agreement with VASP.", "Tm's empty 4f level may really lie below the conduction band, and narrow the gap.", "In our tests on oxides, the gap in r²SCAN with a U missed measured ones by 0.5 eV on average, and was about as often too wide as too narrow.", "r²SCAN+U can choose the wrong magnetic order, or give one to a crystal that really has none."], "values": {"filled_shells": {"Tm 5d": {"electrons_per_atom": 1.2, "centre_eV": -3.19, "lower_mark_eV": -5.5, "upper_mark_eV": -1.4}, "Fe 3d": {"electrons_per_atom": 5.7, "centre_eV": -5.43, "lower_mark_eV": -6.5, "upper_mark_eV": -1.5}, "O 2p": {"electrons_per_atom": 5.1, "centre_eV": -2.54, "lower_mark_eV": -5.2, "upper_mark_eV": -0.7}}, "shares_within_0.3_eV_of_the_valence_band_top_percent": {"O 2p": 74, "Fe 3d": 19, "Tm 5d": 2, "the rest": 4}, "shares_within_0.3_eV_of_the_conduction_band_bottom_percent": {"Fe 3d": 88, "O 2p": 8, "Tm 5d": 2, "the rest": 1}, "shares_of_the_highest_filled_state_percent": {"O 2p": 76, "Fe 3d": 19, "Tm 5d": 2, "the rest": 4}, "shares_of_the_lowest_empty_state_percent": {"Fe 3d": 86, "Tm 5d": 6, "O 2p": 6, "the rest": 2}}, "structure": {"cell": {"a": 5.558, "b": 7.574, "c": 5.207}, "sites": [["Tm", "4c", 0.0724, 0.25, 0.4781], ["Fe", "4a", 0, 0, 0], ["O", "4c", 0.4532, 0.25, 0.6227], ["O", "8d", 0.1934, 0.5626, 0.6898]], "relaxed_in": "r²SCAN+U (U = 2.5 eV on Fe)", "starting_structure": "a measured one from the Crystallography Open Database"}, "ground_state": {"method": "r²SCAN+U", "program": "our DFT code", "energy_above_hull_meV_per_atom": 0, "magnetic_order_without_4f_moments": "antiferromagnetic"}, "run_times": {"this_property": ["Our DFT code, r²SCAN+U single point with density of states (20 atoms, 100 k-points, 880-point k-mesh for the density of states, spin-polarised): 98 s on 16 vCPUs (AMD EPYC)."]}}